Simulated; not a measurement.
{"material": "amorphous SiO₂/largely crystalline HfO₂ with an oxide layer of 75% Tl and 25% Ti", "family": "dipole layers between amorphous silica and largely crystalline hafnia", "design": {"dopant": "Tl", "codopant": "Ti", "share": 25}, "added_cations_1e14_per_cm2": {"Ti": 1.81, "Tl": 5.44}, "method": "Learned potentials made this structure. NEP89 quenched the two films, and PET-MAD relaxed them, and then, with every mass set to 25 u, melted the middle of the stack at 5000 K, held it at 3200 K for 4.5 ps, cooled it to 1400 K in 9 ps and then to 100 K, and relaxed it. r²SCAN at 500 eV (PAW, Γ point, dipole correction) then relaxed it for up to 12 steps, towards 0.12 eV/Å. Atoms tagged 0 stayed where the potentials put them, and those tagged 2 moved as one body. The undoped stacks' and crystalline oxides' values were calculated beforehand in the DFT code, with the same PAW files. A threshold shift is the vacuum step of a blank, which is the same stack with a layer of HfO₂, less this stack's.", "check_against_measurements": "This method missed its check: for six elements, differences between mean shifts were 0.32 V off, where 0.25 was allowed and predicting no change gives 0.44. That supports a large change's direction, and not its size. The other quantities are unchecked. Measured with Ti alone, in other stacks: about +0.25 V for 1 nm of its oxide (Maeng et al., Applied Physics Letters 96, 082905, 2010). No measured shift was compared for Tl.", "limits": "There is no silicon channel, gate metal or fixed charge, and the layer was put at the interface by hand. The potentials have no explicit long-range electrostatics. PET-MAD's energies favour large dipoles more than r²SCAN's do, so it probably exaggerates differences between layers. The slab's free faces can set its gap. The melt's height is fixed by an assumed volume for each oxide, which the added thickness mostly repeats.", "note": "This is one small glass. Its step scatters from glass to glass by 0.6 to 1.2 V, depending on the layer, so only the mean of many is a prediction. A state's shares are as the DFT code divides it among the atoms, and another division would give other shares.", "zero_of_the_shifts": "The blank only adds HfO₂ to HfO₂, which should shift nothing, yet its vacuum step lies 0.26 ± 0.05 V from that of the stack with no layer, for an unknown cause. So the zero of these shifts is unsure by about that much, and those from the blank were mostly more negative than the measured ones.", "threshold_shift_of_all_cells_V": {"mean": -0.962, "standard_error": 0.072, "cells": 125, "mean_from_the_stack_with_no_layer": -0.69}, "r2SCAN": {"vacuum_step_hafnia_less_silica_eV": -1.104, "slab_gap_eV": 2.736, "highest_filled_state_shares": {"Si": 0.02, "O": 0.6, "Hf": 0.01, "Tl": 0.37, "Ti": 0.0}, "lowest_empty_state_shares": {"Si": 0.0, "O": 0.21, "Hf": 0.05, "Tl": 0.01, "Ti": 0.73}, "threshold_shift_V": -0.813, "largest_force_left_eV_per_angstrom": 0.069, "dopants": {"Ti": {"effective_coordination_number": 5.23, "oxygen_bond_angstrom": 1.933, "share_of_its_oxygens_on_Si": 0.25, "share_of_its_oxygens_on_Hf": 0.75}, "Tl": {"effective_coordination_number": 3.75, "oxygen_bond_angstrom": 2.641, "share_of_its_oxygens_on_Si": 0.59, "share_of_its_oxygens_on_Hf": 0.45}}, "Si_O_Si_bridges": 43, "oxygens_on_one_Si": 10, "O_O_bonds": 0}, "structure_from_the_learned_potentials": {"cell_angstrom": [10.5, 10.5, 29.0], "elements": "Si Si O O Si O Si O O O O O Si O O O Si O O O O Si O O Si O O O O O Si O O O O O O Si O O Si O O O Si O O O O O O Si O Si O O O Si O Si Si O Si Si Si Si Si O Si O Si O O O O Hf O Hf O O Hf O O Hf Hf Hf O Hf Hf O Hf O O O O O O O O Hf Hf O O O Hf Hf O Hf O O O O O Hf O O Hf Hf O O O Hf O O O O O Hf O O O Hf Hf O O O O Hf Hf Hf O O O O O O O O Tl Ti Tl Tl Tl O Tl Tl Ti O O", "tags": "111011001010100101001111001110011000111011100111001000000111101000000110222122221111121121111222212122212212221121122211112111211122212211212121111111111111111", "positions_angstrom": [[9.572, 7.751, 11.739], [7.812, 1.69, 13.67], [9.438, 7.594, 10.087], [8.092, 8.083, 7.77], [0.153, 2.68, 9.137], [10.204, 6.365, 12.359], [3.524, 4.917, 7.795], [3.116, 3.634, 6.851], [4.32, 8.543, 10.119], [4.098, 6.416, 5.304], [4.337, 3.26, 11.416], [0.769, 2.7, 5.874], [1.57, 9.252, 12.23], [2.774, 8.664, 6.274], [2.64, 6.227, 7.436], [7.676, 1.822, 9.693], [5.498, 5.743, 5.936], [0.349, 3.849, 10.189], [1.29, 6.825, 5.348], [4.812, 10.078, 5.868], [3.494, 0.732, 10.692], [4.576, 4.67, 10.594], [8.774, 2.029, 14.919], [4.498, 6.143, 11.385], [6.309, 0.128, 6.062], [5.06, 5.32, 7.442], [5.789, 8.741, 12.155], [6.586, 7.078, 10.273], [3.465, 4.654, 9.392], [6.863, 2.955, 7.505], [2.055, 2.389, 6.831], [5.173, 1.976, 9.267], [2.362, 8.016, 12.869], [10.346, 6.828, 7.689], [1.585, 2.335, 8.389], [8.13, 5.674, 8.783], [1.932, 9.377, 10.6], [8.656, 1.136, 10.764], [7.24, 0.133, 13.589], [6.619, 6.899, 5.88], [2.187, 0.332, 14.771], [10.103, 1.346, 10.029], [7.997, 5.1, 11.465], [3.594, 10.123, 8.303], [2.75, 7.057, 6.043], [8.655, 1.893, 12.232], [6.029, 4.533, 9.931], [5.792, 0.92, 11.672], [6.418, 1.572, 5.302], [9.166, 7.465, 5.448], [7.98, 10.16, 11.093], [3.431, 10.082, 6.696], [10.021, 4.987, 5.937], [7.791, 7.989, 6.162], [2.642, 0.963, 6.332], [6.151, 4.342, 5.328], [6.517, 0.387, 7.647], [5.272, 7.619, 11.032], [10.454, 9.035, 12.115], [3.319, 9.822, 9.888], [4.721, 1.76, 10.805], [9.66, 3.036, 7.858], [7.236, 5.574, 10.127], [9.029, 7.041, 8.609], [10.364, 6.546, 6.078], [6.956, 3.012, 5.872], [6.589, 1.735, 8.532], [8.534, 3.008, 5.475], [9.867, 3.431, 6.283], [1.739, 0.088, 13.18], [6.689, 10.122, 12.134], [7.341, 9.453, 5.609], [6.017, 7.382, 23.691], [8.41, 9.131, 21.684], [3.21, 0.382, 23.639], [5.792, 3.739, 18.285], [5.688, 2.132, 21.88], [9.826, 0.378, 22.169], [6.017, 0.382, 23.692], [3.16, 9.133, 21.682], [0.197, 0.462, 17.586], [1.473, 10.023, 18.757], [1.598, 2.125, 18.117], [3.135, 2.211, 19.536], [9.18, 3.669, 16.046], [7.161, 9.131, 23.269], [4.06, 4.344, 15.283], [8.332, 2.253, 19.554], [4.575, 7.382, 22.165], [6.941, 4.007, 16.528], [3.0, 9.053, 19.479], [4.081, 2.655, 17.688], [7.521, 6.848, 18.424], [5.688, 5.631, 21.879], [3.159, 2.133, 21.682], [0.768, 0.379, 23.695], [3.159, 5.635, 21.682], [4.807, 5.636, 18.184], [8.458, 3.883, 23.643], [8.68, 5.64, 19.451], [1.913, 5.629, 23.27], [6.017, 3.883, 23.693], [0.438, 9.13, 21.882], [8.193, 7.707, 12.6], [7.162, 5.631, 23.27], [1.912, 2.13, 23.269], [6.535, 5.798, 13.783], [7.162, 2.131, 23.27], [0.767, 3.88, 23.697], [3.208, 3.882, 23.638], [9.51, 2.283, 17.842], [4.463, 7.363, 20.107], [8.409, 2.133, 21.685], [5.945, 4.259, 14.799], [1.844, 3.9, 19.912], [3.209, 7.382, 23.641], [9.825, 7.38, 22.17], [4.576, 3.883, 22.165], [6.632, 9.204, 19.138], [9.774, 3.813, 20.009], [9.699, 5.007, 17.783], [3.094, 5.572, 19.45], [0.437, 5.63, 21.883], [0.909, 0.127, 15.802], [6.547, 2.708, 13.775], [9.574, 7.396, 20.05], [0.437, 2.13, 21.884], [5.628, 7.569, 18.533], [4.443, 3.762, 20.003], [3.944, 0.416, 19.972], [0.769, 7.38, 23.694], [1.914, 9.128, 23.268], [9.825, 3.879, 22.17], [2.023, 7.232, 19.302], [8.458, 7.382, 23.644], [8.458, 0.38, 23.642], [2.083, 4.874, 17.725], [8.529, 9.069, 19.44], [4.577, 0.383, 22.166], [2.684, 3.327, 16.282], [5.687, 9.133, 21.879], [9.3, 0.443, 19.967], [8.409, 5.634, 21.684], [6.65, 1.925, 18.651], [4.164, 8.746, 17.864], [2.613, 1.897, 14.946], [8.995, 4.933, 14.529], [7.269, 4.191, 19.569], [4.22, 7.865, 14.586], [0.624, 3.786, 18.44], [5.384, 0.218, 16.636], [0.693, 7.415, 17.178], [0.669, 3.016, 12.474], [3.427, 9.926, 15.187], [1.393, 6.126, 10.253], [1.419, 6.095, 14.016], [8.253, 5.896, 13.092], [0.638, 3.551, 16.137], [9.37, 9.489, 17.7]]}, "structure_after_r2SCAN": {"cell_angstrom": [10.5, 10.5, 29.0], "elements": "Si Si O O Si O Si O O O O O Si O O O Si O O O O Si O O Si O O O O O Si O O O O O O Si O O Si O O O Si O O O O O O Si O Si O O O Si O Si Si O Si Si Si Si Si O Si O Si O O O O Hf O Hf O O Hf O O Hf Hf Hf O Hf Hf O Hf O O O O O O O O Hf Hf O O O Hf Hf O Hf O O O O O Hf O O Hf Hf O O O Hf O O O O O Hf O O O Hf Hf O O O O Hf Hf Hf O O O O O O O O Tl Ti Tl Tl Tl O Tl Tl Ti O O", "tags": "111011001010100101001111001110011000111011100111001000000111101000000110222122221111121121111222212122212212221121122211112111211122212211212121111111111111111", "positions_angstrom": [[9.58, 7.798, 11.695], [7.958, 1.549, 13.527], [9.45, 7.628, 10.055], [8.092, 8.083, 7.77], [0.133, 2.592, 9.116], [10.239, 6.416, 12.281], [3.524, 4.917, 7.795], [3.116, 3.634, 6.851], [4.321, 8.477, 10.074], [4.098, 6.416, 5.304], [4.336, 3.191, 11.406], [0.769, 2.7, 5.874], [1.599, 9.166, 12.106], [2.774, 8.664, 6.274], [2.64, 6.227, 7.436], [7.684, 1.8, 9.683], [5.498, 5.743, 5.936], [0.283, 3.689, 10.248], [1.29, 6.825, 5.348], [4.812, 10.078, 5.868], [3.5, 0.654, 10.689], [4.578, 4.601, 10.583], [8.942, 1.851, 14.758], [4.491, 6.071, 11.374], [6.309, 0.128, 6.062], [5.06, 5.32, 7.442], [5.769, 8.672, 12.126], [6.563, 7.02, 10.256], [3.471, 4.609, 9.381], [6.863, 2.955, 7.505], [2.055, 2.389, 6.831], [5.167, 1.949, 9.263], [2.366, 7.907, 12.717], [10.346, 6.828, 7.689], [1.585, 2.335, 8.389], [8.13, 5.674, 8.783], [1.912, 9.298, 10.476], [8.69, 0.997, 10.642], [7.327, 0.018, 13.486], [6.619, 6.899, 5.88], [2.467, 0.213, 14.538], [10.105, 1.166, 9.849], [8.045, 5.055, 11.407], [3.594, 10.123, 8.303], [2.75, 7.057, 6.043], [8.809, 1.709, 12.114], [6.034, 4.475, 9.927], [5.814, 0.833, 11.623], [6.418, 1.572, 5.302], [9.166, 7.465, 5.448], [7.951, 10.047, 10.953], [3.431, 10.082, 6.696], [10.021, 4.987, 5.937], [7.791, 7.989, 6.162], [2.642, 0.963, 6.332], [6.151, 4.342, 5.328], [6.517, 0.387, 7.647], [5.247, 7.553, 11.013], [10.467, 9.076, 12.066], [3.325, 9.76, 9.857], [4.724, 1.689, 10.797], [9.66, 3.036, 7.858], [7.229, 5.531, 10.109], [9.029, 7.041, 8.609], [10.364, 6.546, 6.078], [6.956, 3.012, 5.872], [6.589, 1.735, 8.532], [8.534, 3.008, 5.475], [9.867, 3.431, 6.283], [1.892, 0.001, 13.0], [6.706, 10.024, 12.056], [7.341, 9.453, 5.609], [6.317, 7.168, 23.343], [8.709, 8.917, 21.336], [3.509, 0.168, 23.29], [6.058, 3.527, 18.011], [5.988, 1.918, 21.532], [10.126, 0.164, 21.821], [6.316, 0.168, 23.343], [3.46, 8.919, 21.334], [0.454, 0.273, 17.356], [1.797, 9.924, 18.524], [1.863, 1.963, 17.793], [3.406, 1.977, 19.198], [9.424, 3.512, 15.805], [7.46, 8.917, 22.92], [4.278, 4.237, 15.02], [8.595, 2.044, 19.229], [4.875, 7.168, 21.816], [7.19, 3.851, 16.288], [3.314, 8.87, 19.142], [4.349, 2.456, 17.368], [7.788, 6.613, 18.093], [5.988, 5.417, 21.531], [3.459, 1.919, 21.334], [1.067, 0.165, 23.346], [3.459, 5.421, 21.334], [5.074, 5.424, 17.856], [8.757, 3.669, 23.295], [8.941, 5.432, 19.135], [2.212, 5.415, 22.921], [6.316, 3.669, 23.345], [0.737, 8.916, 21.533], [8.213, 7.708, 12.549], [7.462, 5.417, 22.921], [2.212, 1.916, 22.921], [6.674, 5.806, 13.726], [7.461, 1.917, 22.922], [1.067, 3.666, 23.349], [3.507, 3.668, 23.289], [9.781, 2.101, 17.545], [4.786, 7.17, 19.752], [8.709, 1.919, 21.337], [6.166, 4.166, 14.605], [2.131, 3.701, 19.603], [3.509, 7.168, 23.292], [10.124, 7.166, 21.821], [4.876, 3.669, 21.817], [6.929, 8.986, 18.763], [10.058, 3.607, 19.684], [9.977, 4.829, 17.483], [3.378, 5.388, 19.121], [0.737, 5.416, 21.534], [1.231, -0.024, 15.6], [6.741, 2.622, 13.569], [9.87, 7.169, 19.704], [0.736, 1.916, 21.536], [5.907, 7.369, 18.15], [4.714, 3.54, 19.677], [4.29, 0.215, 19.634], [1.068, 7.166, 23.346], [2.213, 8.914, 22.92], [10.124, 3.665, 21.822], [2.326, 7.059, 18.974], [8.758, 7.168, 23.296], [8.758, 0.166, 23.294], [2.339, 4.71, 17.425], [8.819, 8.832, 19.096], [4.876, 0.169, 21.818], [2.934, 3.178, 15.998], [5.987, 8.919, 21.53], [9.599, 0.225, 19.587], [8.709, 5.42, 21.336], [6.921, 1.706, 18.321], [4.436, 8.547, 17.499], [2.889, 1.779, 14.644], [9.156, 4.791, 14.319], [7.549, 3.957, 19.276], [4.258, 7.656, 14.532], [0.898, 3.594, 18.156], [5.774, 0.075, 16.32], [0.986, 7.185, 16.82], [0.868, 2.655, 12.446], [3.752, 9.845, 14.874], [1.269, 5.945, 10.174], [1.618, 5.84, 13.676], [8.376, 5.867, 13.002], [0.884, 3.382, 15.819], [9.715, 9.221, 17.377]]}, "run_times": ["melt and quench of 2 cells with the learned potential PET-MAD, 64 runs (159 atoms): 1,997 to 5,311 s each on 4 vCPUs (AMD EPYC, Intel Xeon).", "r²SCAN relaxation, 125 runs (159 atoms): 112 to 1,273 s each on 16 vCPUs (AMD EPYC, Intel Xeon).", "HSE06 single point, 4 runs (159 atoms): 459 to 720 s each on 16 vCPUs (AMD EPYC)."]}